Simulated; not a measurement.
{"formula": "La2SbN", "space_group": "Pnma", "property": "spin–orbit splittings at the band edges", "method": {"name": "r²SCAN with spin–orbit coupling", "program": "dft", "known_error": "In our tests on 11 semiconductors with no atom heavier than tellurium, r²SCAN's split-off energies were typically 5% under the measured ones (in Carrier and Wei, arXiv:cond-mat/0403409), while its gaps are usually too narrow, and its spin splittings have had only one test against measurement (Sakano et al., arXiv:1205.3005)."}, "notes": ["The bands, and so the gap, were made self-consistent with spin–orbit coupling, with no atom moved.", "The crystal has an inversion, which with time reversal keeps every level twofold, so no band's spins are split."], "caution": "The crystal's structure or ground state is in some doubt; see the notes after the results.", "structure": {"cell": {"a": 7.602, "b": 4.402, "c": 13.118}, "sites": [["La", "4c", 0.0946, 0.25, 0.2372], ["La", "4c", 0.1808, 0.25, 0.9614], ["Sb", "4c", 0.126, 0.25, 0.6384], ["N", "4c", 0.4468, 0.25, 0.4099]], "relaxed_in": "r²SCAN+rVV10", "starting_structure": "a calculated one from the Alexandria database"}, "values": {"r²SCAN_gap_without_the_coupling_eV": 0.45, "r²SCAN_gap_with_the_coupling_eV": 0.4, "valence_top_at": "Γ", "conduction_bottom_at": "Γ", "valence_spin_splitting_meV": 0, "valence_spin_splitting_coefficient_α_eV_Å": 0, "conduction_spin_splitting_meV": 0, "conduction_spin_splitting_coefficient_α_eV_Å": 0}, "ground_state": {"method": "r²SCAN+rVV10", "program": "dft", "energy_above_hull_meV_per_atom": 53, "magnetic_order": "none"}, "notes_on_the_results": {"notes": ["Without the coupling, neither edge is a threefold level that lies clear of the other bands, so no split-off energy is given.", "The remaining notes are on the crystal's structure and ground state.", "The crystal lies 53 meV per atom above another structure of this formula, one built by analogy with a form of La₂BiN, in space group P4/nmm.", "In r²SCAN+rVV10, a gap as narrow as this crystal's is often half the real one, or less."]}, "run_times": {"this_property": ["r²SCAN single point, 2 runs (16 atoms): 17 s (30 k-points) and 39 s (135 k-points) on 4 vCPUs (AMD EPYC).", "r²SCAN single point with band energies (16 atoms, 60 k-points, bands at 90 k-points): 22 s on 16 vCPUs (AMD EPYC).", "r²SCAN single point with band energies (16 atoms, 60 k-points, bands at 4 k-points): 24 s on 4 vCPUs (AMD EPYC).", "r²SCAN+SOC single point with band energies (16 atoms, 36 k-points, with a search for the band edges over many further k-points): 23 s on 16 vCPUs (AMD EPYC).", "Together these used 17 vCPU-minutes."]}}